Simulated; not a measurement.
{"formula": "Sr5Bi3", "space_group": "P6_3/mcm", "property": "core-level shift in X-ray photoemission", "of": {"line": "Bi 4f", "reference": "bismuth, in space group 166"}, "method": {"name": "r²SCAN without spin–orbit coupling, with a core electron lifted to the Fermi level on one atom in a supercell of 96 atoms, and the valence electrons relaxed (ΔSCF). Our own script subtracts the reference crystal's result", "program": "VASP 6.6.1", "known_error": "Our only tests on magnets were ten lines of Fe, Co, Ni, NiO, Co₃Sn₂S₂, CuBi₂O₄ and VN (to which r²SCAN gives moments), of which divalent Cu's lay 1.5 eV below the measured one, and the others from 0.7 below to 0.4 above, while in ionic oxides without moments most lines were about 1 eV too high."}, "notes": ["A positive shift is a higher binding energy than the reference's. The initial-state part is from the level's depth in the ground state, and the screening part is positive where the hole is screened less well than in the reference. Satellites, vibrations and surfaces are left out.", "The level's depth is from the crystal's own cell, and the screening part from two runs of the supercell with the same settings, with the hole and without. There the hole's atom is a species of its own, and the others may have softer PAW files.", "The reference was calculated at its measured structure."], "caution": "Some of these results are doubtful; see the notes after them.", "structure": {"cell": {"a": 9.672, "c": 7.479}, "sites": [["Sr", "4d", "1/3", "2/3", 0], ["Sr", "6g", 0.2518, 0, 0.25], ["Bi", "6g", 0.6097, 0, 0.25]], "relaxed_in": "r²SCAN+rVV10", "starting_structure": "a calculated one from the Materials Project"}, "values": {"binding_energy_from_the_fermi_level_eV": 156.63, "binding_energy_shift_eV": -0.37, "initial_state_part_eV": -0.57, "screening_part_eV": 0.2, "counted_from": "the Fermi level", "reference_counted_from": "the Fermi level"}, "ground_state": {"method": "r²SCAN+rVV10", "program": "our DFT code", "energy_above_hull_meV_per_atom": 0, "magnetic_order": "ferromagnetic", "kind_of_order_is_decided_in_this_method": false}, "notes_on_the_results": {"notes": ["The spins were started in the crystal's ferromagnetic order. The reference, bismuth, is calculated with no moments allowed, so any shift includes what the moments themselves do.", "In the supercell of the reference, bismuth, the hole raises the Fermi level by 0.3 eV, so these energies may all be too low by up to that much.", "The remaining notes are on the crystal's structure and ground state.", "The magnetic order is undecided, since a rougher run with opposed spins, which are slight within the atomic spheres, ended near or below parallel spins and wasn't followed up. DFT often gives a metal weak moments that the real one lacks, so this one's may not be real."]}, "run_times": {"this_property": ["VASP, r²SCAN ground state with its core levels, 2 runs: 60 s (2 atoms, 15×15×15 k-mesh) and 15 min (16 atoms, 175 k-points, spin-polarised) on 16 vCPUs (AMD EPYC).", "VASP, r²SCAN ΔSCF core-level binding energy from a ground state and a core-hole run, 2 runs: 3.5 min (32 atoms, 3×3×3 k-mesh) and 90 min (96 atoms, 12 k-points, spin-polarised) on 16 vCPUs (AMD EPYC).", "Together these used 29 vCPU-hours.", "Its runs, timed or not, include those on its reference."]}}